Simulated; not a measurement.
{"material": "amorphous Si₄₀Hf₃₂Ta₂₈ oxide", "family": "amorphous high-κ oxides", "design": {"base": "Hf", "second": "Ta", "second_percent": 28, "third": "Si", "third_percent": 40, "fourth": null, "fourth_percent": 0, "nitrogen": 0}, "nominal_atomic_percent": {"Hf": 10.19, "O": 68.15, "Si": 12.74, "Ta": 8.92}, "method": "The learned potential PET-MAD-S 1.6 cooled 6 melts of about 98 atoms (starting temperature 4200 to 4500 K) at 92 to 99 K/ps, with its pressure corrected to DFT's, to 45% of their starting temperature, and then to 300 K in a few ps. r²SCAN+rVV10 then relaxed each glass's atoms and volume at 0 K. Springs kept the hot anions from pairing. So fast a quench leaves more disorder than a real glass has, and the composition may really crystallise or unmix. VASP then calculated the cells in r²SCAN+rVV10 at one k-point, without spin. A cell counts as relaxed if no force is over 0.15 eV/Å. A learned potential proposes how the ions follow a strain or a field, and directions in which it slides are pinned. That can leave one cell's modulus a fifth too high. The moduli are Voigt's averages, an upper bound. Neighbours are counted within 1.32 times the cation's usual distance to its three nearest anions, and their means are over the cations. The mean bond length averages each kind of bond's median. The formation energy is from the elements' crystals and molecules, whose runs had their own cutoff and k-meshes, with no correction. The electrons' responses are plain r²SCAN's. The spectrum is of independent electrons on a finer mesh, with the empty bands raised by HSE06's shift. Tauc's line is fitted where α is 30,000 to 200,000 per cm, and no gap is given where it ends well below the cells' lowest transitions. The index is at 633 nm, from ε∞ in a finite field, with that spectrum's dispersion.", "check_against_measurements": {"summary": "Against measurements on dense films and bulk glasses of oxides and oxynitrides, this method's mean error, and its root-mean-square error in a change, were: density 1% low and 5% (45 cases); Young's modulus 18% low and 21% (29 cases); index 1% high and 3% (34 cases); dielectric constant κ 3% low and 37% (76 cases); Tauc gap 13% low and 23% (31 cases, and 1 with no value). Over amorphous materials of all sorts, they were 1% high and 2% for 50 bond lengths, and 1% high and 13% for 53 coordination numbers. No formation energy or thermal conductivity was compared.", "properties": {"density": {"bar": "met", "least_change_taken_as_resolved": "12%"}, "Young's modulus": {"bar": "missed, with an error in a change of 21% (23% among films), against a bar of 11% and 64% for predicting no change", "least_change_taken_as_resolved": "26%"}, "refractive index": {"bar": "missed, with an error in a change of 4.1% among films, against a bar of 3.5% and 19% for predicting no change", "least_change_taken_as_resolved": "7%"}, "dielectric constant κ": {"bar": "missed, with an error in a change of 37% (45% among films), against a bar of 15% and 90% for predicting no change", "least_change_taken_as_resolved": "57%"}, "Tauc gap": {"bar": "missed, with an error in a change of 23%, against a bar of 9% and 39% for predicting no change", "least_change_taken_as_resolved": "26%"}, "mean bond length": {"bar": "missed, with an error in a change of 2.7% among films, against a bar of 2% and 22% for predicting no change", "least_change_taken_as_resolved": "4%"}, "mean coordination number": {"bar": "missed, with an error in a change of 13% (15% among films), against a bar of 10% and 69% for predicting no change", "least_change_taken_as_resolved": "17%"}}}, "density_g_per_cm3": {"mean": 5.83, "standard_error": 0.175, "cells": 6}, "youngs_modulus_gpa": {"mean": 86.342, "standard_error": 5.167, "cells": 6}, "refractive_index": {"mean": 1.854, "standard_error": 0.025, "cells": 4}, "static_dielectric_constant": {"mean": 11.5, "standard_error": 1.155, "cells": 4}, "tauc_gap_ev": {"mean": 5.007, "standard_error": 0.133, "cells": 4}, "mean_coordination": {"mean": 5.032, "standard_error": 0.059, "cells": 6}, "mean_bond_length_angstrom": {"mean": 1.891, "standard_error": 0.008, "cells": 6}, "formation_energy_ev_per_atom": {"mean": -3.183, "standard_error": 0.006, "cells": 6}, "reuss_lower_bound_on_youngs_modulus_gpa": 76.582, "neighbours": {"Hf": {"O": {"number": 5.917, "median_distance_angstrom": 2.079}}, "O": {"Hf": {"number": 0.883, "median_distance_angstrom": 2.079}, "Si": {"number": 0.761, "median_distance_angstrom": 1.626}, "Ta": {"number": 0.709, "median_distance_angstrom": 1.941}}, "Si": {"O": {"number": 4.026, "median_distance_angstrom": 1.626}}, "Ta": {"O": {"number": 5.481, "median_distance_angstrom": 1.941}}}, "spectrum": {"note": "Near and below the gap it includes the defect states that so fast a quench leaves.", "photon_energy_ev": [4.0, 4.5, 5.0, 5.5, 6.0, 6.5, 7.0, 7.5, 8.0], "epsilon_2": [0.0, 0.002, 0.043, 0.276, 0.908, 1.986, 2.781, 3.062, 3.226]}, "notes_on_the_results": {"remarks": ["HSE06's highest filled and lowest empty levels at Γ, which may be a defect's, lie 5.07, 4.58, 4.71, 5.11 eV apart in the cells. It puts the six levels on each side of the gap 1.12 eV further apart, on average, than r²SCAN does.", "Tauc's line is fitted to the cells' mean r²SCAN spectrum of independent electrons, raised by that much, where α is 30,000 to 200,000 cm⁻¹. α first reaches 10,000 cm⁻¹ at 5.15 eV and 100,000 cm⁻¹ at 5.95 eV.", "The cells' own indices are 1.844, 1.927, 1.826, 1.818, and those cells' mean density is 6.012 g/cm³."]}, "run_times": ["melt and quench on the learned potential PET-MAD-S 1.6 (with VASP's single points, to correct its pressure), 6 runs (97 to 101 atoms): 7,497 to 9,800 s each on 4 vCPUs (AMD EPYC).", "r²SCAN+rVV10 relaxation in VASP, 6 runs (97 to 101 atoms): 288 to 927 s each on 16 vCPUs (AMD EPYC, Intel Xeon).", "r²SCAN response to a field in VASP, 4 runs (97 to 101 atoms): 1,549 to 2,278 s each on 16 vCPUs (AMD EPYC, Intel Xeon).", "r²SCAN+rVV10 force constants in VASP, 4 runs (97 to 101 atoms): 482 to 848 s each on 16 vCPUs (AMD EPYC, Intel Xeon).", "r²SCAN+rVV10 elastic constants in VASP, 6 runs (97 to 101 atoms): 674 to 1,284 s each on 16 vCPUs (AMD EPYC, Intel Xeon).", "HSE06 levels in VASP, 4 runs (97 to 101 atoms): 158 to 274 s each on 16 vCPUs (AMD EPYC, Intel Xeon).", "r²SCAN optical spectrum in VASP, 4 runs (97 to 101 atoms): 344 to 970 s each on 16 vCPUs (AMD EPYC, Intel Xeon).", "r²SCAN response to a field in VASP (again, by damped steps, as the Born charges had missed their sum rule), 2 runs (97 to 101 atoms): 1,458 to 1,777 s each on 16 vCPUs (AMD EPYC)."]}